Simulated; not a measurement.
{"formula": "MgCd4Se5", "space_group": "I-4", "property": "point defect", "of": {"defect": "interstitial Se"}, "method": {"name": "r²SCAN+rVV10 supercell at one k-point, searched from several starting structures in PBEsol, corrected for its size, and set against HSE06's band edges", "program": "VASP 6.6.1, with our DFT code for the band edges and the permittivity, and pydefect 0.10.1 for the correction"}, "notes": ["Charges from +2 to −2 were calculated, in a supercell of 50 atoms whose images lie 9.6 Å apart. There, at one mean-value k-point, away from Γ, VASP relaxed 16 defect structures with PBEsol, and then, with r²SCAN+rVV10, the best at each charge that the defect held. A relaxation stops, often at its first step in the second functional, once it is predicted to gain under 4 meV more in the first or 8 meV in the second, and that gain is counted. One that runs out of steps may have up to 50 meV left. The size correction (after Kumagai and Oba) uses a static permittivity of 9.0.", "The remaining notes are on the crystal's structure and ground state.", "The gap in r²SCAN+rVV10 is typically 20 to 30% too narrow, by our tests."], "caution": "Some of these results are doubtful; see the notes after them.", "values": {"host_band_gap_eV": 1.94, "stable_charges": [2, 1, 0], "transition_levels": [{"charges": "+2/+1", "above_valence_band_eV": 0.06, "below_conduction_band_eV": 1.88}, {"charges": "+1/0", "above_valence_band_eV": 0.35, "below_conduction_band_eV": 1.59}], "formation_energy_with_fermi_level_at_valence_band_top_eV": {"+2": 1.11, "+1": 1.17, "0": 1.52, "-1": 4.15}, "formation_energy_with_fermi_level_in_mid_gap_eV": 1.52, "growth_for_these_energies": {"favours_the_defect": "most", "chemical_potentials_from_elements_at_0_K_eV": {"Se": -0.07}, "in_equilibrium_with": ["the phases into which the crystal would decompose, in its place", "solid MgSe from the Materials Project", "solid MgSe₂ from the Materials Project"]}, "opposite_growth": {"chemical_potentials_from_elements_at_0_K_eV": {"Se": -1.45}, "in_equilibrium_with": ["the phases into which the crystal would decompose, in its place", "elemental Cd", "solid CdSe from the Materials Project"], "adds_to_formation_energy_eV": 1.39}, "unpaired_electrons": {"+2": 0, "+1": 1, "0": 0}, "capture_of_a_carrier": {"charge_before": 1, "captures": "electron", "zero_phonon_line_eV": 1.59, "relaxation_energy_eV": 0.28, "mean_phonon_energy_meV": 25, "huang_rhys_factor": 11.3, "classical_barrier_to_nonradiative_capture_eV": 1.5, "emission_peak_if_radiative_eV": 1.31, "emission_width_at_300_K_eV": 0.3}}, "structure": {"cell": {"a": 9.589, "c": 6.065}, "sites": [["Mg", "2a", 0, 0, 0], ["Cd", "8g", 0.1003, 0.2984, 0.5008], ["Se", "2c", 0, 0.5, 0.25], ["Se", "8g", 0.0973, 0.8044, 0.757]], "relaxed_in": "r²SCAN+rVV10", "starting_structure": "a calculated one, made by putting other elements into a structure from the Materials Project or the Crystallography Open Database and relaxing it with the learned potential PET-OMat"}, "ground_state": {"method": "r²SCAN+rVV10", "program": "our DFT code", "energy_above_hull_meV_per_atom": 6, "magnetic_order": "none"}, "notes_on_the_results": {"notes": ["Aligned by the mean electrostatic potential, HSE06's valence-band top lies 0.28 eV below r²SCAN+rVV10's, and its conduction-band bottom 0.21 eV above r²SCAN+rVV10's, whose gap is 1.44 eV with the supercell's settings. Unless it is said below, a deep level stays put while those edges move, so its depth changes by that edge's shift.", "At a charge of 0, it has 1 Se at 2.41 Å, 2 Cd at 2.62 to 2.77 Å and 1 Mg at 2.67 Å, and one Se atom has moved 1.4 Å away from it. At a charge of +1, with one unpaired electron and 69% of the atoms' spin on two Se, it has 1 Se at 2.33 Å, 1 Cd at 2.69 Å and 1 Mg at 2.79 Å, and one Se atom has moved 1.3 Å away from it. At a charge of +2, it has 3 Se at 2.52 to 2.61 Å, 1 Mg at 2.88 Å and 2 Cd at 2.94 Å.", "These energies put the crystal 6 meV per atom above its competing phases of other formulas, which is within the functional's error, so it is taken as level with them, which narrows the chemical potentials' range or fixes them. From its element at 0 K, whatever else that would form, it costs 0.07 eV less.", "At a charge of +1 the defect can capture an electron from the conduction-band bottom, which frees 1.59 eV. The atoms then move, by 3.0 amu^½ Å in mass-weighted distance, and give 0.28 eV to phonons, so the emission peaks at 1.31 eV. Of that relaxation, 0.09 eV is the correction for the cell's size, mostly for the ions' polarisation beyond it. The motion and its forces are only those within the cell. By the forces that set off that motion, the phonons' mean energy is 25 meV, and so the Huang–Rhys factor is 11. That makes the band 0.20 eV wide at half its height in the cold, and 0.30 eV at 300 K. The two states' parabolas cross 1.5 eV up, which is the classical barrier to capture without light. Any error in HSE06's gap passes into these energies. Stiff modes rule the phonons' mean energy, so the Huang–Rhys factor is a lower bound. In our tests in GaN, this method's emission peaks were 0.15 to 0.9 eV too low.", "That near the valence-band top, and at so high a charge, (+2/+1) may not lie in the gap at all, given the error of the correction for the cell's size.", "With the Fermi level at the valence-band top, the formation energy is 6.61 eV at a charge of −2. By these runs that charge is never stable, and in a larger cell the defect may not keep it.", "The level (+2/+1) lies inside r²SCAN's own valence band, and would leave the gap if it moved with that edge to HSE06's. Each charge's spin was chosen at a k-point that splits degenerate levels, and in PBEsol unless another came close there, so a higher one may be the true one. Only its likeliest places were calculated, so a lower one may have been missed. Only the nearest neighbours are listed, so longer bonds may be left out."], "on_the_method": {"known_error": "This sort of defect wasn't checked systematically, but donors' levels deeper than 0.1 eV were 0.4 eV from measured ones on average, and anion vacancies' 0.6 eV; formation energies were 0.5 eV off for Schottky and Frenkel pairs, nearly all in halides, and a like calculation of neutral oxygen vacancies was 0.8 eV off."}}, "run_times": {"this_property": ["Our DFT code, r²SCAN single point, 2 runs (10 atoms): 7 s (32 k-points) and 14 s (160 k-points) on 4 vCPUs (AMD EPYC).", "Our DFT code, r²SCAN single point with band energies, 2 runs (10 atoms, 32 k-points): 7 s (bands at 3 k-points) and 23 s (bands at 45 k-points) on 4 vCPUs (AMD EPYC).", "Our DFT code, HSE06 single point (10 atoms, 45 k-points): 44 s on 16 vCPUs (Intel Xeon).", "Our DFT code, r²SCAN single point with band energies (10 atoms, 81 k-points, bands at 4 k-points): 11 s on 4 vCPUs (AMD EPYC).", "Our DFT code, r²SCAN DFPT Γ-point phonons, permittivity and Born charges with their ground state (10 atoms, 48 k-points, 192-point k-mesh for the density and further k-points of its own for the field's response): 6.6 min on 4 vCPUs (Intel Xeon Platinum 8488C).", "pydefect, finite-size charge corrections, 16 runs: 2 to 3 s each on 4 vCPUs, summing to 35 s.", "Its runs, timed or not, include those on the perfect crystal, and any on an element, but not those behind its hull of competing phases."]}}